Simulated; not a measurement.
{"material": "amorphous As₃₅Ge₃₀Se₃₅", "family": "infrared chalcogenide glasses", "design": {"base": "Ge", "second": "Se", "second_percent": 35, "third": "As", "third_percent": 35, "fourth": null, "fourth_percent": 0}, "nominal_atomic_percent": {"As": 35.0, "Ge": 30.0, "Se": 35.0}, "method": "One cell of this glass, which learned potentials quenched from the melt and DFT then relaxed. One cell's values scatter about the glass's. The melts were cooled under a load, which was chosen to bring six trial glasses near their measured densities. So fast a quench leaves more disorder than a real glass has, and the composition may really crystallise or unmix. VASP then calculated the cells in r²SCAN+rVV10 at one k-point, without spin. A cell counts as relaxed if no force is over 0.15 eV/Å. A learned potential proposes how the ions follow a strain or a field, and directions in which it slides are pinned. That can leave one cell's modulus a fifth too high. The moduli are Voigt's averages, an upper bound. Neighbours are counted within 0.4 Å of the sum of their covalent radii but not across four-membered rings, and their means are over the atoms. The mean bond length averages each kind of bond's median. The formation energy is from the elements' crystals and molecules, whose runs had their own cutoff and k-meshes, with no correction. The electrons' responses are plain r²SCAN's. The spectrum is of independent electrons on a finer mesh, with the empty bands raised by HSE06's shift. Tauc's line is fitted where α is 100,000 to 400,000 per cm. The index is at 1550 nm, from that spectrum alone. The index leaves out the defects' absorption, below the Tauc gap or under 0.25 eV in r²SCAN. A nearly gapless cell's index can be a fifth from the others'.", "check_against_measurements": {"summary": "Against measurements on chalcogenide films and glasses, this method's mean error, and its root-mean-square error in a change, were: density 3% low and 4% (32 cases, and 1 with no value); Young's modulus 14% low and 20% (32 cases); index 7% high and 11% (18 cases); dielectric constant κ 4% high and 24% (8 cases, and 2 with no value); Tauc gap 22% low and 29% (27 cases). Over amorphous materials of all sorts, they were 1% high and 2% for 50 bond lengths, and 1% high and 13% for 53 coordination numbers. Between like materials the Tauc gap did no better than predicting no change. There were too few cases to judge dielectric constant κ. No formation energy or thermal conductivity was compared.", "properties": {"density": {"bar": "met", "least_change_taken_as_resolved": "10%"}, "Young's modulus": {"bar": "missed, with an error in a change of 20%, against a bar of 13% and 44% for predicting no change", "least_change_taken_as_resolved": "22%"}, "refractive index": {"bar": "missed, with an error in a change of 11%, against a bar of 3.5% and 22% for predicting no change", "least_change_taken_as_resolved": "13%"}, "mean bond length": {"bar": "missed, with an error in a change of 2.7% among films, against a bar of 2% and 22% for predicting no change", "least_change_taken_as_resolved": "4%"}, "mean coordination number": {"bar": "missed, with an error in a change of 13% (15% among films), against a bar of 10% and 69% for predicting no change", "least_change_taken_as_resolved": "17%"}}, "failed": {"Tauc gap, between like materials": "an error in a change of 29%, against a bar of 9% and 24% for predicting no change"}}, "atoms_in_the_cell": {"As": 34, "Ge": 29, "Se": 34}, "density_g_per_cm3": 4.8, "youngs_modulus_gpa": 33.39, "mean_coordination": 2.969, "mean_bond_length_angstrom": 2.455, "formation_energy_ev_per_atom": -0.021, "static_dielectric_constant": 17.566, "refractive_index": 3.929, "tauc_gap_ev": 0.728, "bulk_modulus_gpa": 26.708, "shear_modulus_gpa": 12.925, "electronic_dielectric_constant": 12.222, "hse06_gap_between_levels_at_gamma_ev": 0.679, "failures": [], "structure_from_the_learned_potential": {"cubic_cell_side_angstrom": 13.619, "positions_angstrom": {"As": [[3.47, 12.987, 9.024], [10.64, 10.012, 7.475], [8.445, 8.066, 5.705], [3.774, 0.221, 5.809], [9.023, 8.266, 8.114], [4.533, 2.07, 11.606], [2.138, 12.248, 4.784], [8.162, 10.902, 9.816], [10.199, 11.99, 8.945], [5.398, 3.484, 1.299], [1.974, 3.952, 12.071], [12.785, 6.912, 7.31], [8.31, 5.577, 5.382], [9.373, 4.51, 7.37], [11.546, 6.725, 5.145], [1.224, 13.253, 7.981], [10.983, 6.247, 10.746], [2.753, 12.324, 11.276], [8.596, 11.291, 5.304], [4.235, 11.353, 3.727], [0.227, 5.59, 12.796], [12.233, 3.792, 13.279], [3.119, 4.685, 8.99], [6.643, 3.197, 8.483], [13.397, 6.12, 10.436], [10.522, 3.945, 11.514], [13.573, 8.594, 10.549], [5.467, 11.99, 6.226], [12.906, 9.23, 8.165], [0.619, 8.826, 0.567], [4.058, 10.852, 7.918], [4.352, 2.489, 9.124], [11.472, 3.305, 6.881], [1.776, 10.982, 6.884]], "Ge": [[3.158, 4.495, 0.583], [9.232, 0.131, 12.398], [3.794, 6.801, 0.033], [3.336, 9.944, 11.411], [5.525, 7.027, 1.707], [6.572, 2.887, 12.71], [4.616, 0.149, 3.536], [2.956, 9.096, 0.009], [12.594, 8.234, 3.531], [6.04, 5.766, 6.427], [9.006, 12.996, 6.977], [3.523, 5.474, 6.645], [4.232, 8.405, 4.654], [4.396, 10.666, 1.317], [7.19, 9.394, 12.81], [4.973, 13.234, 11.694], [11.484, 10.557, 0.926], [12.938, 0.955, 11.218], [10.805, 11.664, 4.389], [6.935, 12.983, 10.053], [7.149, 5.469, 12.366], [11.754, 3.192, 3.061], [10.586, 6.408, 8.324], [1.497, 2.252, 2.828], [8.786, 11.237, 12.17], [7.113, 2.939, 3.88], [1.418, 4.204, 5.899], [12.621, 4.488, 5.038], [10.38, 1.294, 5.916]], "Se": [[11.919, 2.685, 9.983], [6.503, 9.299, 1.639], [6.923, 0.498, 3.537], [9.709, 1.965, 3.686], [10.96, 4.747, 1.445], [8.554, 7.518, 12.337], [8.043, 1.455, 0.35], [13.399, 12.615, 9.826], [5.838, 3.032, 6.165], [5.694, 12.491, 0.294], [13.03, 1.405, 2.114], [4.926, 6.094, 11.696], [0.169, 11.144, 0.904], [3.3, 1.102, 1.729], [1.099, 3.611, 8.213], [7.163, 5.352, 1.23], [10.922, 10.251, 12.236], [11.533, 0.278, 13.014], [1.629, 4.572, 2.438], [12.79, 10.333, 4.573], [1.225, 7.965, 2.746], [6.511, 5.579, 8.84], [12.127, 13.368, 5.476], [5.651, 9.547, 10.935], [8.579, 1.109, 10.33], [2.655, 7.689, 6.416], [10.18, 12.132, 2.07], [1.461, 1.936, 5.162], [6.106, 8.398, 6.424], [6.711, 0.03, 7.724], [2.273, 8.501, 9.847], [1.348, 1.602, 12.361], [4.86, 6.143, 3.777], [11.098, 8.316, 1.694]]}}, "structure_relaxed_by_dft": {"cubic_cell_side_angstrom": 13.642, "positions_angstrom": {"As": [[3.411, 12.964, 9.163], [10.73, 10.037, 7.503], [8.447, 8.162, 5.675], [3.703, 0.211, 5.889], [9.034, 8.325, 8.096], [4.526, 2.039, 11.663], [2.082, 12.301, 4.804], [8.207, 10.946, 9.803], [10.217, 12.047, 8.911], [5.45, 3.439, 1.335], [1.98, 3.857, 12.062], [12.815, 6.918, 7.333], [8.459, 5.643, 5.331], [9.404, 4.522, 7.338], [11.558, 6.79, 5.166], [1.159, 13.312, 8.116], [11.019, 6.287, 10.803], [2.764, 12.276, 11.421], [8.586, 11.32, 5.24], [4.18, 11.357, 3.795], [0.258, 5.546, 12.801], [12.236, 3.77, 13.262], [3.078, 4.735, 9.088], [6.574, 3.159, 8.471], [13.433, 6.094, 10.427], [10.554, 3.941, 11.427], [0.001, 8.577, 10.617], [5.412, 11.985, 6.31], [12.95, 9.225, 8.261], [0.64, 8.727, 0.552], [3.963, 10.84, 7.993], [4.268, 2.482, 9.189], [11.468, 3.31, 6.829], [1.684, 11.043, 6.946]], "Ge": [[3.221, 4.443, 0.575], [9.213, 0.15, 12.348], [3.931, 6.708, 13.614], [3.38, 9.922, 11.477], [5.646, 6.969, 1.664], [6.639, 2.85, 12.708], [4.561, 0.155, 3.591], [3.0, 8.98, 0.026], [12.624, 8.276, 3.53], [6.118, 5.679, 6.358], [8.96, 12.983, 6.942], [3.55, 5.629, 6.707], [4.414, 8.443, 4.586], [4.31, 10.642, 1.389], [7.231, 9.556, 12.971], [4.983, 13.251, 11.763], [11.594, 10.619, 0.889], [12.922, 0.968, 11.24], [10.801, 11.699, 4.387], [6.911, 12.982, 10.074], [7.47, 5.496, 12.212], [11.722, 3.247, 3.053], [10.585, 6.444, 8.353], [1.491, 2.281, 2.851], [8.847, 11.325, 12.174], [7.092, 2.929, 3.789], [1.419, 4.307, 5.898], [12.621, 4.547, 5.019], [10.31, 1.321, 5.904]], "Se": [[12.019, 2.674, 9.905], [6.445, 9.338, 1.758], [6.874, 0.473, 3.603], [9.698, 1.989, 3.63], [10.878, 4.724, 1.356], [8.606, 7.728, 12.627], [7.794, 1.078, 0.355], [13.408, 12.581, 9.97], [5.784, 3.067, 6.111], [5.672, 12.486, 0.392], [13.03, 1.485, 2.103], [5.071, 5.947, 11.684], [0.294, 11.1, 0.807], [3.237, 1.062, 1.749], [1.105, 3.677, 8.236], [7.245, 5.271, 1.145], [11.027, 10.386, 12.225], [11.471, 0.417, 13.058], [1.684, 4.598, 2.432], [12.837, 10.413, 4.486], [1.234, 7.97, 2.786], [6.536, 5.569, 8.783], [12.097, 13.454, 5.43], [5.695, 9.485, 11.078], [8.48, 1.18, 10.306], [2.741, 7.843, 6.295], [10.253, 12.159, 2.043], [1.433, 1.999, 5.194], [6.135, 8.38, 6.438], [6.688, 0.032, 7.704], [2.312, 8.523, 9.85], [1.238, 1.571, 12.512], [4.848, 6.147, 3.713], [11.188, 8.36, 1.634]]}}, "run_times": ["melt and quench on a learned NEP in LAMMPS, and an anneal on PET-MAD-S 1.6, 6 runs (97 to 103 atoms): 1,008 to 1,659 s each on 4 vCPUs (AMD EPYC).", "r²SCAN+rVV10 relaxation in VASP, 6 runs (97 to 103 atoms): 287 to 1,244 s each on 16 vCPUs (AMD EPYC, Intel Xeon).", "r²SCAN response to a field in VASP, 4 runs (97 to 103 atoms): 1,542 to 3,059 s each on 16 vCPUs (AMD EPYC).", "r²SCAN+rVV10 force constants in VASP, 4 runs (97 to 103 atoms): 534 to 862 s each on 16 vCPUs (AMD EPYC).", "r²SCAN+rVV10 elastic constants in VASP, 6 runs (97 to 103 atoms): 588 to 1,104 s each on 16 vCPUs (AMD EPYC).", "HSE06 levels in VASP, 4 runs (97 to 103 atoms): 221 to 532 s each on 16 vCPUs (AMD EPYC).", "r²SCAN optical spectrum in VASP, 4 runs (97 to 103 atoms): 378 to 640 s each on 16 vCPUs (AMD EPYC, Intel Xeon)."]}